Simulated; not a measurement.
{"formula": "Y4Cu5As8", "space_group": "Amm2", "property": "relaxed structure and formation energy", "method": {"name": "r²SCAN", "program": "dft", "known_error": "On compounds other than oxides and halides in our tests, it missed measured formation enthalpies by 0.06 eV per atom and volumes by 1.6% on average. Its competing phases and elements may have used any of our builds. Put on one zero, their energies agreed within 0.13 meV per atom in nine of ten, but about one magnetic run in fifty ended in another state."}, "notes": ["A learned potential took the relaxation's first steps, and DFT finished it. No distortion of lower symmetry was looked for, except any that an order of spins or orbitals brings, so the crystal may be unstable against one.", "The hull is built from a list of measured and predicted phases of these elements, in the same method. Most of those were relaxed by a learned potential and then loosely by DFT, which in a few left the potential's cell as it was.", "In our tests the cohesive energies of 22 transition metals missed by 0.4 eV per atom on average, and a compound carries its elements' errors in proportion.", "The states at the Fermi level are averaged over about 0.1 eV.", "A label such as Y1 counts that element's sites, in the structure's order.", "The formation energy is relative to hcp Y (ferromagnetic in r²SCAN, unlike the real metal; the moments lower that metal by about 40 meV per Y atom), fcc Cu and black As (not its usual form).", "Our list of phases has no other structure of this formula, so none was compared."], "structure": {"cell": {"a": 5.61, "b": 5.607, "c": 19.783}, "sites": [["Y", "2a", 0, 0, -0.0003], ["Y", "2a", 0, 0, 0.2408], ["Y", "2b", 0.5, 0, 0.5], ["Y", "2b", 0.5, 0, 0.7404], ["Cu", "2a", 0, 0, 0.558], ["Cu", "8f", 0.2588, 0.2397, 0.8698], ["As", "2a", 0, 0, 0.4396], ["As", "2a", 0, 0, 0.7915], ["As", "2b", 0.5, 0, 0.2926], ["As", "2b", 0.5, 0, 0.9516], ["As", "8f", 0.2648, 0.2339, 0.1228]], "relaxed_in": "r²SCAN", "before_relaxation": {"source": "a guess, made by putting other elements into another crystal's structure, and relaxing or resizing it with learned potentials", "space_group": "Amm2", "cell": {"a": 5.635, "b": 5.61, "c": 19.724}, "sites": [["Y", "2a", 0, 0, 0], ["Y", "2a", 0, 0, 0.2384], ["Y", "2b", 0.5, 0, 0.5005], ["Y", "2b", 0.5, 0, 0.7374], ["Cu", "2a", 0, 0, 0.5551], ["Cu", "8f", 0.2603, 0.2385, 0.8683], ["As", "2a", 0, 0, 0.4371], ["As", "2a", 0, 0, 0.7897], ["As", "2b", 0.5, 0, 0.2901], ["As", "2b", 0.5, 0, 0.9515], ["As", "8f", 0.258, 0.241, 0.122]]}}, "values": {"formation_energy_eV_per_atom": -0.836, "energy_above_hull_meV_per_atom": 42, "cohesive_energy_eV_per_atom": 4.3, "band_gap_eV": 0.0, "states_at_fermi_level_per_eV_per_atom": 0.13, "unenhanced_sommerfeld_coefficient_mJ_per_K2_per_mol_of_atoms": 0.31, "density_g_per_cm3": 6.79, "volume_Å3_per_atom": 18.3, "magnetic_order": "none", "dimensions_of_bonding": 3, "is_polar": true, "nearest_neighbours_Å": {"Cu–As": 2.34, "Y–As": 2.96}, "neighbours": {"Y1 and Y3": "8 As at 2.96 to 3.14 Å and 6 Cu at 3.03 to 3.26 Å", "Y2 and Y4": "8 As at 2.98 to 3.06 Å and 4 Cu at 3.19 to 3.28 Å [more As from 3.93 Å]", "Cu1": "5 As (1 at 2.34 and 4 at 2.47 Å) and 4 Y at 3.03 Å [distorted CuAs₅ square pyramid]", "Cu2": "4 As (1 at 2.48, 1 at 2.50 and 2 at 2.51 Å), 4 Cu at 2.69 to 2.92 Å and 4 Y at 3.19 to 3.28 Å [CuAs₄ tetrahedron, angles 104 to 115°]", "As1": "5 Cu (1 at 2.34 and 4 at 2.48 Å) and 4 Y at 3.05 Å", "As2, As3 and As4": "4 Cu at 2.50 to 2.51 Å and 4 Y at 2.96 to 2.99 Å", "As5": "1 Cu at 2.47 Å, 2 As at 2.62 and 2.64 Å and 4 Y (2 at 3.06 and 2 at 3.14 Å)"}, "shortest_distances_of_other_pairs_Å": {"Y–Y": 3.97}, "lowest_mixture_of_other_formulas": [{"formula": "YCuAs2", "space_group": "P4/nmm", "share_of_atoms": 0.941, "formation_energy_eV_per_atom": -0.933, "structure_is_from": "the Materials Project"}, {"formula": "Cu", "share_of_atoms": 0.059}], "energy_above_that_mixture_meV_per_atom": 42}, "notes_on_the_results": {"notes": ["Through their 8 As, Y1 and Y3 each share faces with 5 Y and 2 Cu, edges with 4 Cu, and corners with 8 Y and 8 Cu. Through their 8 As, Y2 and Y4 each share faces with 5 Y, edges with 6 Cu, and corners with 8 Y and 8 Cu. Through its 5 As, Cu1 shares faces with 4 Y, edges with 4 Y, and corners with 4 Cu (Cu–As–Cu 124°). Through its 4 As, Cu2 shares edges with 4 Y and 4 Cu, and corners with 8 Y and 5 Cu (Cu–As–Cu 99 to 124°).", "The relaxed crystal is itself among the listed phases, one built by analogy with a form of La₄Cu₅As₈.", "No lower state came from starting with parallel spins."]}, "run_times": {"relaxation_and_ground_state": ["The learned potential PET-MAD, first guess at the structure, which DFT may not use (17 atoms): 13 s on 4 vCPUs (AMD EPYC).", "r²SCAN single point, 2 runs (17 atoms): 31 s (100 k-points, light settings) and 51 s (36 k-points, spin-polarised) on 4 vCPUs (Intel Xeon).", "r²SCAN single point, 3 runs (17 atoms): from 8 s (100 k-points, spin-polarised, light settings) to 26 s (280 k-points) on 16 vCPUs, summing to 52 s.", "r²SCAN relaxation, 2 runs (17 atoms): 19 s (189 k-points, 6 steps) and 95 s (280 k-points, 4 steps) on 16 vCPUs.", "r²SCAN single point with band energies (17 atoms, 189 k-points, bands at 147 k-points): 44 s on 16 vCPUs (Intel Xeon).", "Together these used 62 vCPU-minutes."]}}